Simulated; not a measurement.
{"formula": "InGaN2", "space_group": "I-42d", "property": "point defect", "of": {"defect": "N vacancy"}, "method": {"name": "HSE06 supercell at one k-point, with the atoms held where r²SCAN left them after a search in PBEsol, and corrected for its size", "program": "VASP 6.6.1, with our DFT code for the band gap and the permittivities, and pydefect 0.10.1 for the correction", "known_error": "Seven anion vacancies' levels were 0.5 eV from measured ones on average."}, "notes": ["Charges from +3 to +1 were calculated, in a supercell of 64 atoms whose images lie 9.5 Å apart. There, at one mean-value k-point, away from Γ, VASP relaxed seven defect structures with PBEsol, and then, with r²SCAN, the best at each charge that the defect held. A relaxation stops, often at its first step in the second functional, once it is predicted to gain under 4 meV more in the first or 8 meV in the second, and that gain is counted. One that runs out of steps may have up to 50 meV left. The size correction (after Kumagai and Oba) uses a static permittivity of 12.0 to 12.3 by axis."], "caution": "Some of these results are doubtful; see the notes after them.", "values": {"host_band_gap_eV": 1.5, "stable_charges": [3, 2, 1, 0], "further_charges_may_be_stable": true, "transition_levels": [{"charges": "+3/+2", "above_valence_band_eV": 0.28, "below_conduction_band_eV": 1.22}, {"charges": "+2/+1", "above_valence_band_eV": 0.29, "below_conduction_band_eV": 1.2}, {"charges": "+1/0", "above_valence_band_eV": 1.49, "below_conduction_band_eV": 0.01, "kind": "shallow donor"}]}, "structure": {"cell": {"a": 4.771, "c": 9.364}, "sites": [["In", "4a", 0, 0, 0], ["Ga", "4b", 0, 0, 0.5], ["N", "8d", 0.2863, 0.25, 0.125]], "relaxed_in": "r²SCAN", "starting_structure": "a calculated one from the Alexandria database"}, "ground_state": {"method": "r²SCAN", "program": "our DFT code", "energy_above_hull_meV_per_atom": 33, "magnetic_order": "none"}, "notes_on_the_results": {"notes": ["VASP then ran HSE06 on three of the defect's structures and on the perfect cell, with the atoms held. Those are the states that were stable in r²SCAN or might become so, and the hybrid hasn't tested any other charge. The valence-band top is the perfect cell's highest level, moved by r²SCAN's step from its k-point to the true top, and the gap of 1.5 eV is HSE06's by our DFT code.", "As the Fermi level rises through the gap, the defect's charge goes from +3 to +2, then +1, then 0. (+3/+2) lies 0.28 eV above the valence-band top and 1.22 eV below the conduction-band bottom. (+2/+1) lies 0.29 eV above the valence-band top and 1.20 eV below the conduction-band bottom. (+1/0) is shallow: no supercell had that charge, and a hydrogen-like model with a calculated band mass of 0.11 free-electron masses binds it by roughly 0.01 eV. No negative state was found to be stable in the gap.", "Counting from the valence-band top, the study from r²SCAN's energies, in the same gap, has (+3/+2) at 0.22 eV; (+2/+1) at 0.31 eV; (+1/0) shallow, about 0.01 eV from the conduction-band bottom by a hydrogen-like model.", "At a charge of +3, its 2 nearest Ga (at first 1.96 Å away) move about 0.4 Å outwards, and its 2 nearest In (at first 2.16 Å away) move about 0.3 Å outwards. At a charge of +2, with one unpaired electron and 51% of the atoms' spin on two In and three N, its 2 nearest Ga (at first 1.96 Å away) move about 0.35 Å outwards, and its 2 nearest In (at first 2.16 Å away) move about 0.05 Å outwards. At a charge of +1, its 2 nearest Ga (at first 1.96 Å away) move about 0.2 Å outwards, and its 2 nearest In (at first 2.16 Å away) move about 0.15 Å inwards.", "No run was made at a charge of 0, so a deeper state there isn't ruled out. No run was made at a negative charge, since the search stops where PBEsol shows no level of the defect's own for more electrons, so such a state isn't ruled out. That near the valence-band top, and at so high a charge, (+3/+2) and (+2/+1) may not lie in the gap at all, given the error of the correction for the cell's size.", "A shallow level's depth isn't the hybrid's own, since the model takes its mass and permittivity from the study in r²SCAN. The charge +2 is stable by only 0.01 eV, which is within this method's error, so it may not be stable at all.", "The remaining notes are on the crystal's structure and ground state.", "At its size, the gap in r²SCAN is typically 20 to 40% too narrow, by our tests, and can be under half the real one."]}, "run_times": {"this_property": ["Our DFT code, r²SCAN single point (8 atoms, 5×5×5 k-mesh): 7 s on 4 vCPUs (AMD EPYC).", "Our DFT code, HSE06 single point (8 atoms, 147 k-points): 8.5 min on 16 vCPUs (AMD EPYC).", "Our DFT code, r²SCAN single point with band energies (8 atoms, 6×6×6 k-mesh, bands at 4 k-points): 8 s on 4 vCPUs (AMD EPYC).", "Our DFT code, r²SCAN DFPT Γ-point phonons, permittivity and Born charges with their ground state (8 atoms, 400 k-points, further k-points of its own for the field's response): 30 s on 16 vCPUs (AMD EPYC).", "pydefect, finite-size charge corrections, 13 runs: 2 to 3 s each on 4 vCPUs, summing to 29 s.", "Its runs, timed or not, include those on the perfect crystal, and the semilocal search for the defect's structures."]}}